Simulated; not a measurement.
{"formula": "Ca2Au7Zn12", "space_group": "P-3", "property": "relaxed structure and formation energy", "method": {"name": "r²SCAN", "program": "our DFT code", "known_error": "On alloys and other crystals with few anions or none in our tests, it missed measured formation enthalpies by 0.05 eV per atom and volumes by 1.5% on average. Its competing phases and elements may have used any of our builds. Put on one zero, their energies agreed within 0.13 meV per atom in nine of ten, but about one magnetic run in fifty ended in another state."}, "notes": ["A learned potential took the relaxation's first steps, and DFT finished it. No distortion of lower symmetry was looked for, except any that an order of spins or orbitals brings, so the crystal may be unstable against one.", "The values with spin–orbit coupling rest on a further run, with no atom moved. All the others leave it out. In our tests on six compounds, our DFT code and VASP differed by 0.01 eV per atom on average in the coupling's effect on the formation energy.", "The hull is built from a list of measured and predicted phases of these elements, in the same method. Most of those were relaxed by a learned potential and then loosely by DFT, which in a few left the potential's cell as it was.", "In our tests the cohesive energies of 22 transition metals missed by 0.4 eV per atom on average, and a compound carries its elements' errors in proportion.", "The states at the Fermi level are averaged over about 0.1 eV.", "A label such as Au1 counts that element's sites, in the structure's order.", "The formation energy is relative to fcc Ca, fcc Au and hcp Zn."], "structure": {"cell": {"a": 10.392, "c": 4.075}, "sites": [["Ca", "2d", "1/3", "2/3", 0.2517], ["Au", "1a", 0, 0, 0], ["Au", "6g", 0.1271, 0.4127, 0.7479], ["Zn", "6g", 0.0463, 0.613, 0.7523], ["Zn", "6g", 0.1158, 0.8518, 0.2557]], "relaxed_in": "r²SCAN", "before_relaxation": {"source": "a calculated one from the Alexandria database", "space_group": "P-3", "cell": {"a": 10.392, "c": 4.235}, "sites": [["Ca", "2d", "1/3", "2/3", 0.2531], ["Au", "1a", 0, 0, 0], ["Au", "6g", 0.1296, 0.4143, 0.7528], ["Zn", "6g", 0.0396, 0.6101, 0.7483], ["Zn", "6g", 0.1188, 0.8536, 0.2605]]}}, "values": {"formation_energy_eV_per_atom": -0.338, "energy_above_hull_meV_per_atom": 31, "cohesive_energy_eV_per_atom": 2.52, "band_gap_eV": 0.0, "states_at_fermi_level_per_eV_per_atom": 0.31, "unenhanced_sommerfeld_coefficient_mJ_per_K2_per_mol_of_atoms": 0.73, "density_g_per_cm3": 9.77, "volume_Å3_per_atom": 18.15, "magnetic_order": "none", "formation_energy_with_spin_orbit_eV_per_atom": -0.352, "band_gap_with_spin_orbit_eV": 0.0, "states_at_fermi_level_with_spin_orbit_per_eV_per_atom": 0.32, "dimensions_of_bonding": 3, "is_polar": false, "nearest_neighbours_Å": {"Au–Zn": 2.6, "Ca–Au": 3.16}, "neighbours": {"Ca": "6 Au (3 at 3.16 and 3 at 3.18 Å) and 12 Zn (6 at 3.42, 3 at 3.54 and 3 at 3.63 Å)", "Au1": "6 Zn at 2.60 Å", "Au2": "7 Zn at 2.60 to 2.66 Å and 2 Ca at 3.16 and 3.18 Å", "Zn1": "4 Au (2 at 2.60 and 2 at 2.64 Å), 5 Zn at 2.87 to 3.02 Å and 3 Ca (2 at 3.42 and 1 at 3.54 Å) [distorted cuboctahedron]", "Zn2": "4 Au at 2.60 to 2.66 Å, 7 Zn at 2.88 to 3.16 Å and 1 Ca at 3.63 Å"}, "shortest_distances_of_other_pairs_Å": {"Au–Au": 3.94}, "lowest_mixture_of_other_formulas": [{"formula": "CaAu4Zn9", "space_group": "I4/mcm", "share_of_atoms": 0.417, "formation_energy_eV_per_atom": -0.314, "structure_is_by_analogy": true}, {"formula": "CaAu2Zn4", "space_group": "P4_2/mnm", "share_of_atoms": 0.312, "formation_energy_eV_per_atom": -0.439, "structure_is_from": "Alexandria"}, {"formula": "CaAu6Zn6", "space_group": "Immm", "share_of_atoms": 0.271, "formation_energy_eV_per_atom": -0.368, "structure_is_from": "OQMD"}], "energy_above_that_mixture_meV_per_atom": 30}, "notes_on_the_results": {"notes": ["The crystal lies 31 meV per atom above another structure of this formula, one built by analogy with a form of Ca₂Au₇Cd₁₂, in space group P-6. That structure has a formation energy of −0.369 eV per atom and 17.5 Å³ per atom, and is listed with 21 atoms in its primitive cell. On its own mesh of k-points, that structure's gap is zero in r²SCAN.", "The relaxed crystal is itself among the listed phases, one from Alexandria.", "No lower state came from starting with parallel spins."]}, "run_times": {"relaxation_and_ground_state": ["The learned potential PET-MAD, first guess at the structure, which DFT may not use (21 atoms): 17 s on 4 vCPUs (AMD EPYC).", "Our DFT code, r²SCAN single point, 2 runs (21 atoms): 28 s (84 k-points, light settings) and 42 s (24 k-points, spin-polarised) on 4 vCPUs (Intel Xeon).", "Our DFT code, r²SCAN single point, 3 runs (21 atoms): from 18 s (84 k-points, spin-polarised, light settings) to 24 s (300 k-points) on 16 vCPUs (Intel Xeon), summing to 61 s.", "Our DFT code, r²SCAN relaxation, 2 runs (21 atoms): 26 s (144 k-points, 6 steps) and 98 s (300 k-points, 8 steps) on 16 vCPUs (Intel Xeon).", "Our DFT code, r²SCAN single point with band energies (21 atoms, 144 k-points, bands at 116 k-points): 45 s on 16 vCPUs (Intel Xeon).", "Our DFT code, r²SCAN single point with density of states (21 atoms, 81 k-points, 648-point k-mesh for the density of states): 42 s on 16 vCPUs (Intel Xeon).", "Our DFT code, r²SCAN+SOC single point with density of states (21 atoms, 81 k-points, 648-point k-mesh for the density of states): 1.7 min on 16 vCPUs (Intel Xeon).", "Together these used 1.8 vCPU-hours."]}}